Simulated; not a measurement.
{"formula": "Zn2InCr3S8", "space_group": "R-3m", "property": "magnetocrystalline anisotropy and orbital moments", "method": {"name": "r²SCAN with spin–orbit coupling, in the projected form, by second variation, without the spins' canting", "program": "dft", "known_error": "On insulators with first-row d³ or high-spin d⁵ ions in our tests, it missed the measured anisotropy by up to 0.35 meV per magnetic atom. On eight of those in the DFT code, second variation missed by up to 0.13 meV, which was half of that crystal's measured value, and gave the wrong sign for one with a tiny anisotropy. r²SCAN has no unique form for spins that can tilt. On 60 random magnets with small cells, in the DFT code but with older PAW data and coarser k-meshes, the spin–orbit part in its multicollinear form, which we trust less, differed from the projected form's by a median of 21%, and had the other sign for 6."}, "notes": ["The anisotropy is for 0 K, and includes the dipolar energy. We haven't tested the orbital moments against measurements.", "An element's sites are numbered as they come in the structure.", "The remaining notes are on the crystal's structure and ground state.", "r²SCAN can choose the wrong magnetic order, or give one to a crystal that really has none."], "caution": "Some of these results are doubtful; see the notes after them.", "values": {"anisotropy_constant_MJ_per_m3": -0.11, "anisotropy_energy_meV_per_magnetic_atom": -0.058, "easy_plane_at_right_angles_to": "c", "direction_is_clear_of_the_known_error": false, "orbital_moments_μB": {"spins along c": {"Cr": -0.017}, "spins along a": {"Cr": -0.017}}}, "structure": {"cell": {"a": 7.165, "c": 17.744}, "sites": [["Zn", "6c", 0, 0, 0.3758], ["In", "3a", 0, 0, 0], ["Cr", "9d", 0.5, 0, 0.5], ["S", "6c", 0, 0, 0.2409], ["S", "18h", 0.1593, 0.8407, 0.0922]], "relaxed_in": "r²SCAN", "starting_structure": "a calculated one, made by putting other elements into a structure from the Materials Project or the Crystallography Open Database and relaxing it with the learned potential PET-OMat"}, "ground_state": {"method": "r²SCAN", "program": "dft", "energy_above_hull_meV_per_atom": 22, "magnetic_order": "antiferromagnetic"}, "notes_on_the_results": {"notes": ["In the calculated order, spins are parallel out to 6.21 Å, and opposed in all of the Cr–Cr pairs at 6.27 Å and in none at 7.17 Å. The real crystal's pattern can be another.", "Spin–orbit coupling is added to the collinear state by second variation. In r²SCAN the spin moments within atomic spheres are Cr ±2.76, S1 ±0.07, S2 ±0.04 μB. Without spin–orbit coupling, and on a rough k-mesh, the gap is about 1.8 eV.", "The spins come out lying in the plane at right angles to c. Along c they cost 0.058 meV per magnetic atom more, so K = −0.106 MJ/m³. In our tests on insulators semilocal functionals have missed by as much as this K, so which direction is easiest is in some doubt.", "In meV per magnetic atom, the energy along a less that along c is made of +0.002 from spin–orbit coupling in second variation and −0.060 from the dipolar fields between the atoms (without a sample's shape). Half the change in each element's spin–orbit energy is Zn −0.002, In −0.001, Cr +0.005, S +0.000. That splits what two elements cause together equally between them, and would add up to the first part if second order were exact.", "Orbital moments are means over a site's atoms, projected on orthogonalised (Löwdin) atomic orbitals, in second variation, and positive where parallel to the atom's spin.", "The dipolar part is summed over the spin density of the run without spin–orbit coupling. It leaves out each atom's field on itself, taking an atom to be all the points that lie nearest to it. With touching spheres as the atoms, it would be −0.059 meV per magnetic atom, in place of −0.060.", "In its projected form, r²SCAN sees the spin density only along the direction that is being tested, so a tilt of the spins away from that direction has no exchange field. Symmetry lets the spins cant when they lie along some of these directions. The projected form leaves out the energy of that canting, which can exceed the whole anisotropy, and reverse its sign. Second variation in the multicollinear form, which includes canting but can also give an ion a false anisotropy, above all one of spin ½, would make the whole energy along a less that along c −0.055 meV per magnetic atom, in place of −0.058.", "The finest k-mesh has 200 points, with a smearing of 0.05 eV. The directions are compared by their free energies at that smearing. The PAW data and the cutoff, of 528 eV, are the defaults of the DFT code.", "The remaining notes are on the crystal's structure and ground state.", "Without a U, the gap in r²SCAN of a compound with moments on an open d shell can be several times too narrow."]}, "run_times": {"this_property": ["r²SCAN single point (28 atoms, 25 k-points, spin-polarised): 9 s on 8 vCPUs (Intel Xeon).", "NumPy and SciPy, dipolar sum over the spin density: 10 s on 8 vCPUs (Intel Xeon).", "r²SCAN single point with force-theorem magnetic anisotropy, continued from the converged state, 3 runs (28 atoms, 25 k-points, spin-polarised): from 33 s to 2.0 min (200-point k-mesh for the non-self-consistent bands) on 8 vCPUs (Intel Xeon), summing to 3.9 min.", "Together these used 34 vCPU-minutes."]}}